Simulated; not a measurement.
{"formula": "LiSr3AuO6", "space_group": "R-3c", "property": "spin–orbit splittings at the band edges", "method": {"name": "r²SCAN with spin–orbit coupling", "program": "dft", "known_error": "In our tests on 11 semiconductors with no atom heavier than tellurium, r²SCAN's split-off energies were typically 5% under the measured ones (in Carrier and Wei, arXiv:cond-mat/0403409), while its gaps are usually too narrow, and its spin splittings have had only one test against measurement (Sakano et al., arXiv:1205.3005)."}, "notes": ["The bands, and so the gap, were made self-consistent with spin–orbit coupling, with no atom moved.", "The crystal has an inversion, which with time reversal keeps every level twofold, so no band's spins are split.", "Coordinates of k are in the reciprocal axes of the conventional cell.", "The remaining notes are on the crystal's structure and ground state.", "In our tests on compounds of Rh, Ir, Pd, Pt or Au with oxygen or a halogen, the gap in r²SCAN was typically 30 to 50% narrower than HSE06's, which may itself be too wide."], "structure": {"cell": {"a": 9.657, "c": 11.214}, "sites": [["Li", "6a", 0, 0, 0.25], ["Sr", "18e", 0.3597, 0, 0.25], ["Au", "6b", 0, 0, 0], ["O", "36f", 0.0225, 0.1768, 0.3927]], "relaxed_in": "r²SCAN", "starting_structure": "a calculated one from the Open Quantum Materials Database"}, "values": {"r²SCAN_gap_without_the_coupling_eV": 2.53, "r²SCAN_gap_with_the_coupling_eV": 2.54, "valence_top_at": "zone-boundary point k = (0.5, 0.5, 0)", "conduction_bottom_at": "Γ", "valence_spin_splitting_meV": 0, "valence_spin_splitting_coefficient_α_eV_Å": 0, "conduction_spin_splitting_meV": 0, "conduction_spin_splitting_coefficient_α_eV_Å": 0}, "ground_state": {"method": "r²SCAN", "program": "dft", "energy_above_hull_meV_per_atom": 0, "magnetic_order": "none"}, "notes_on_the_results": {"notes": ["Without the coupling, neither edge is a threefold level that lies clear of the other bands, so no split-off energy is given."]}, "run_times": {"this_property": ["r²SCAN+SOC single point with band energies (22 atoms, 32 k-points, with a search for the band edges over many further k-points): 15 s on 16 vCPUs (AMD EPYC)."]}}